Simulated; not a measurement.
{"formula": "Y5Ni2In", "space_group": "I4/mcm", "property": "Bader charges", "method": {"name": "r²SCAN, with Bader's analysis of the density", "program": "our DFT code", "known_error": "In our tests on over 100 crystals, our DFT code's and VASP's mean charges of an element differed by 0.01 e in the median, and by about 0.3 e at most, in perchlorates, where our DFT code's match a calculation with all the electrons."}, "notes": ["A Bader charge is not an oxidation state: in a salt it's usually smaller, and in an alloy it also counts how the atoms share the space.", "Our own script averages the atoms' charges, and gives any maximum of the density on a bond between two like atoms of a non-metal or metalloid to those atoms.", "Electrons between the atoms, as in an electride, count as an atom's unless the density has a maximum there."], "caution": "The crystal's structure or ground state is in some doubt; see the notes after the results.", "structure": {"cell": {"a": 7.713, "c": 13.381}, "sites": [["Y", "4c", 0, 0, 0], ["Y", "16l", 0.1603, 0.6603, 0.1344], ["Ni", "8h", 0.3747, 0.8747, 0], ["In", "4a", 0, 0, 0.25]], "relaxed_in": "r²SCAN", "starting_structure": "a calculated one from the Alexandria database"}, "values": {"mean_charges_e": {"Y": 1.32, "Ni": -2.05, "In": -2.43}, "mean_basin_volumes_Å3": {"Y": 19.7, "Ni": 27.9, "In": 44.1}, "electrons_outside_the_atoms_per_formula_unit": 0.05}, "ground_state": {"method": "r²SCAN", "program": "our DFT code", "energy_above_hull_meV_per_atom": 31, "magnetic_order": "none"}, "notes_on_the_results": {"notes": ["The density has maxima away from the nuclei, whose 0.05 electrons per formula unit belong to no atom.", "The remaining notes are on the crystal's structure and ground state.", "No moments are counted, by the atomic spheres and the net moment, but the run that gives the ground state's energy is spin-polarised, which the real crystal may not be. Its spin density's absolute value adds up to 0.12 μB per atom. Other results here may be for a state without spin."]}, "run_times": {"this_property": ["Our DFT code, r²SCAN single point with Bader charges, 2 runs (16 atoms, 245 k-points, spin-polarised): 64 to 65 s each on 16 vCPUs (AMD EPYC)."]}}